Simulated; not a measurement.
{"formula": "VFe2Ir5", "space_group": "Fmm2", "property": "electric field gradients and quadrupole couplings", "method": {"name": "r²SCAN", "program": "dft", "known_error": "These runs use the DFT code's usual PAW data, as the ground state did."}, "notes": ["The gradients are for atoms at rest. Vzz is the tensor's principal value of largest size. A coupling is the size of eQVzz/h, for the isotope's tabulated quadrupole moment Q (Stone, IAEA, INDC(NDS)-0833, 2021). A site's number counts its element's sites in the structure's order.", "Spin–orbit coupling is left out, which can move the gradients at and beside Ir. In our tests it moved some heavy elements' by next to nothing, and Bi's in Bi₂Se₃ by over half.", "The gradients are those of the magnetic state, whose order, uneven filling of the orbitals or slight distortion can give a site a gradient or an asymmetry that the structure's symmetry forbids. Where it makes a site's atoms differ, the largest is given. An NQR line leaves out the hyperfine field of that order, which would split it.", "The remaining notes are on the crystal's structure and ground state.", "r²SCAN puts the magnetic metals Cr, Fe and Co too low in energy beside many of their compounds, so one that has been made can seem unstable, most of all where that element is among its competing phases.", "r²SCAN can give a metal moments that are too large, or that the real one lacks, and can choose the wrong order."], "caution": "Some of these results are doubtful; see the notes after them.", "values": {"sites": {"V": {"Vzz_1e21_V_per_m2": -2.23, "asymmetry": 0.92, "isotope": "51V", "quadrupole_coupling_size_MHz": 2.81, "highest_NQR_line_MHz": 0.547}, "Fe": {"Vzz_1e21_V_per_m2": 3.22, "asymmetry": 0.41}, "Ir1": {"Vzz_1e21_V_per_m2": -4.49, "asymmetry": 0.75, "Vzz_axis": "along a (towards a neighbouring V)", "isotope": "191Ir", "quadrupole_coupling_size_MHz": 88.6, "highest_NQR_line_MHz": 48.2}, "Ir2": {"Vzz_1e21_V_per_m2": 6.44, "asymmetry": 0.77, "Vzz_axis": "along c", "isotope": "191Ir", "quadrupole_coupling_size_MHz": 127, "highest_NQR_line_MHz": 69.5}, "Ir3": {"Vzz_1e21_V_per_m2": -5.0, "asymmetry": 0.71, "Vzz_axis": "along a (towards a neighbouring Ir)", "isotope": "191Ir", "quadrupole_coupling_size_MHz": 98.7, "highest_NQR_line_MHz": 53.3}}}, "structure": {"cell": {"a": 5.444, "b": 8.584, "c": 9.286}, "sites": [["V", "4a", 0, 0, 0], ["Fe", "8c", 0, 0.2471, 0.3278], ["Ir", "4a", 0, 0, 0.4992], ["Ir", "8b", 0.25, 0.25, 0.0783], ["Ir", "8d", 0.249, 0, 0.757]], "relaxed_in": "r²SCAN", "starting_structure": "a calculated one from the Alexandria database"}, "ground_state": {"method": "r²SCAN", "program": "dft", "energy_above_hull_meV_per_atom": 107, "magnetic_order": "antiferromagnetic"}, "notes_on_the_results": {"notes": ["By Löwdin's projections in the DFT code, Ir1's d orbitals hold 7.88 electrons, and dxy + dx²−y² − (dxz + dyz)/2 − dz² is −0.04, with z along the axis of Vzz; Ir2's d orbitals hold 7.97 electrons, and dxy + dx²−y² − (dxz + dyz)/2 − dz² is −0.11, with z along the axis of Vzz; Ir3's d orbitals hold 7.99 electrons, and dxy + dx²−y² − (dxz + dyz)/2 − dz² is +0.04, with z along the axis of Vzz. These counts move charge from anions to cations, so they compare only between sites with like neighbours, and to about 0.03 electron. A positive imbalance makes Vzz more positive, but uneven p orbitals, which aren't counted, often outweigh it.", "The gradient at Ir1, Ir2 and Ir3 is less sure than the known error says.", "At V and Fe, a coarser mesh of k-points may change the gradient by up to a quarter, or by 0.04 × 10²¹ V/m² where it is small.", "Where the asymmetry is near 1, Vzz's sign and axis say little."]}, "run_times": {"this_property": ["r²SCAN single point with electric field gradients (16 atoms, 900 k-points, spin-polarised): 3.7 min on 16 vCPUs (Intel Xeon).", "r²SCAN single point with electric field gradients on a coarser k-mesh as a check (16 atoms, 448 k-points, spin-polarised): 2.5 min on 16 vCPUs (Intel Xeon).", "r²SCAN single point (16 atoms, 448 k-points, spin-polarised): 2.9 min on 16 vCPUs (Intel Xeon).", "Together these used 2.4 vCPU-hours."]}}